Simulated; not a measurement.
{"formula": "Y6CS2", "space_group": "C2/m", "property": "Bader charges", "method": {"name": "r²SCAN+rVV10, with Bader's analysis of the density", "program": "our DFT code", "known_error": "In our tests on over 100 crystals, our DFT code's and VASP's mean charges of an element differed by 0.01 e in the median, and by about 0.3 e at most, in perchlorates, where our DFT code's match a calculation with all the electrons."}, "notes": ["Sites are numbered by element in the order of the structure's list, and are given only where an element's atoms differ by 0.05 e or more.", "A range is over the atoms of one site, which the magnetic order or its distortion makes unlike.", "A Bader charge is not an oxidation state: in a salt it's usually smaller, and in an alloy it also counts how the atoms share the space.", "Our own script averages the atoms' charges, and gives any maximum of the density on a bond between two like atoms of a non-metal or metalloid to those atoms.", "Electrons between the atoms, as in an electride, count as an atom's unless the density has a maximum there.", "The remaining notes are on the crystal's structure and ground state.", "r²SCAN+rVV10 can give a metal moments that are too large, or that the real one lacks, and can choose the wrong order."], "caution": "The crystal's structure or ground state is in some doubt; see the notes after the results.", "structure": {"cell": {"a": 16.088, "b": 3.741, "c": 7.641, "beta": 102.74}, "sites": [["Y", "4i", 0.1573, 0, 0.0702], ["Y", "4i", 0.1598, 0, 0.5837], ["Y", "4i", 0.4956, 0, 0.2185], ["C", "2a", 0, 0, 0], ["S", "4i", 0.3318, 0, 0.6677]], "relaxed_in": "r²SCAN+rVV10", "starting_structure": "a calculated one from the Alexandria database"}, "values": {"mean_charges_e": {"Y": 1.02, "C": -2.46, "S": -1.83}, "charges_of_unlike_sites_e": {"Y1": {"from": 1.13, "to": 1.19}, "Y2": 0.73, "Y3": 1.17}, "mean_basin_volumes_Å3": {"Y": 24.7, "C": 21.7, "S": 27.2}}, "ground_state": {"method": "r²SCAN+rVV10", "program": "our DFT code", "energy_above_hull_meV_per_atom": 96, "magnetic_order": "ferromagnetic", "kind_of_order_is_decided_in_this_method": false}, "notes_on_the_results": {"notes": ["The remaining notes are on the crystal's structure and ground state.", "The magnetic order is undecided, since no other order was obtained on this structure.", "A distortion to a lower symmetry shifts atoms by up to 0.01 Å, which is averaged out in the structure that is given."]}, "run_times": {"this_property": ["Our DFT code, r²SCAN+rVV10 single point with Bader charges (9 atoms, 450 k-points, spin-polarised): 9.0 min on 16 vCPUs (AMD EPYC)."]}}